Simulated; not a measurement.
{"formula": "NiUSe3", "space_group": "Pnma", "property": "surface energy and work function", "of": {"face": "(0 1 0)", "terminations": ["Ni, with Se at 0.42 Å beneath it as cut", "Se, with USe at 1.77 Å beneath it as cut"]}, "method": {"name": "r²SCAN on a slab", "program": "dft", "known_error": "In our r²SCAN tests on four faces of Fe and Ni, work functions were 0.25 to 1.0 eV too low, and Fe's mean surface energy matched measurement; other magnets' are untested."}, "notes": ["The slab was started in the crystal's magnetic order, and no other was tried at the face.", "Its f electrons can settle in other orbitals than the crystal's, which isn't checked directly. In our tests that moved a metal's surface energy by about 0.1 J/m², and made an oxide's far too high.", "The surface stress is rough: in our test on one face of a metal, it went from 0.8 to 1.9 N/m with the mesh and the thickness.", "The moments are sizes, for each element's outermost atoms, however deep those lie. Each is within a sphere whose radius is about 0.4 of its atom's shortest bond, so a change in that bond at the face changes the value by that alone.", "The cut breaks 12.3 Ni–Se (2.37 to 2.96 Å) and 8.2 U–Se (3.05 Å) bonds per nm², for the two new faces together.", "The slab's two sides differ, so its energy and stress are their means, and any pair of numbers is in the order of the terminations.", "The slab is bare and stoichiometric. A learned potential (PET-OMat) chose its cut and starting positions, from which r²SCAN relaxed it, with its middle held. A reconstruction may have been missed, and no other thickness was tried.", "The values leave out spin–orbit coupling.", "The remaining notes are on the crystal's structure and ground state.", "A partly filled 5f shell has several states in r²SCAN, and a calculation can end in one that is up to 0.1 eV per atom above the lowest, with another gap and another ranking of the magnetic orders.", "The ground state's moments on uranium are the spins alone, without the orbital moments that spin–orbit coupling brings. The real moments on uranium, and their order, may be quite different, or they may vanish.", "r²SCAN puts the filled 5f levels of uranium too high and the empty ones too low, which can close a gap, and then makes its magnetic order unreliable.", "r²SCAN can give a metal moments that are too large, or that the real one lacks, and can choose the wrong order."], "caution": "Some of these results are doubtful; see the notes after them.", "structure": {"cell": {"a": 7.921, "b": 8.762, "c": 6.157}, "sites": [["Ni", "4a", 0, 0, 0], ["U", "4c", 0.1232, 0.25, 0.4274], ["Se", "4c", 0.4567, 0.25, 0.6366], ["Se", "8d", 0.1571, 0.5485, 0.6797]], "relaxed_in": "r²SCAN", "starting_structure": "a calculated one from the Materials Project", "slab": {"atoms": 40, "thickness_A": 17.5, "surface_cell": {"a": 6.16, "b": 7.92, "gamma": 90.0}}}, "values": {"mean_surface_energy_J_per_m2": 0.68, "work_function_eV": [5.33, 5.85], "mean_tensile_surface_stress_averaged_over_directions_N_per_m": 1.2, "outer_atoms_move_out_from_slab_middle_A": [{"Ni": -0.68}, {"Se": 0.05}], "moment_within_spheres_of_topmost_atoms_μB": [{"U": 1.94}, {"U": 1.69}], "their_moment_within_spheres_in_the_crystal_μB": [{"U": 2.03}, {"U": 2.03}]}, "ground_state": {"method": "r²SCAN", "program": "dft", "energy_above_hull_meV_per_atom": 45, "magnetic_order": "ferromagnetic", "kind_of_order_is_decided_in_this_method": false}, "notes_on_the_results": {"notes": ["Relaxing forms new Ni–U bonds of 2.59 Å.", "It moves Ni atoms by up to 1.0 Å, so the values are of a face that has rearranged, and may no longer end as it was cut.", "Relaxed in a learned potential, the crystal itself gains a little by distorting, which may have lowered this surface energy by up to 0.04 J/m².", "Another cut of this face gives 0.57 J/m².", "The remaining notes are on the crystal's structure and ground state.", "Another structure of this formula, one built by analogy with a form of MnUSe₃, in space group Cmcm, lies 27 meV per atom below the crystal.", "The magnetic order is undecided, since the lowest states are too close to rank with confidence.", "The ground state's bands, in r²SCAN, touch or overlap only slightly, and that functional can close a real gap.", "Spin–orbit coupling takes the ground state's density of states at the Fermi level from 0.08 to 0.14 per eV per atom."]}, "run_times": {"this_property": ["The learned potential PET-OMat, first guess at the structure, which DFT may not use (20 atoms): 10 s on 4 vCPUs (AMD EPYC).", "The learned potential PET-OMat, screening and relaxations of candidate slabs, 4 runs (at most 96 atoms): from 65 s (1 face) to 7.0 min (12 faces) on 16 vCPUs (AMD EPYC), summing to 11 min.", "r²SCAN relaxation in a fixed cell, 5 runs (spin-polarised, cell with vacuum): from 6.9 min (60 atoms, 20 k-points, 7 steps) to 34 min (60 atoms, 16 k-points, 11 steps) on 16 vCPUs (Intel Xeon), summing to 93 min.", "r²SCAN single point, 8 runs (spin-polarised): from 2.6 min (20 atoms, 504 k-points) to 30 min (60 atoms, 36 k-points, cell with vacuum) on 16 vCPUs (Intel Xeon), summing to 95 min.", "Together these used 53 vCPU-hours.", "These runs were for 5 cuts of its faces together."]}}